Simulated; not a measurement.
{"formula": "ZrNbW", "space_group": "Imma", "property": "orbital make-up of the electronic states", "method": {"name": "r²SCAN, with Löwdin's projections of the states", "program": "our DFT code", "known_error": "In our tests on 61 crystals, our DFT code and VASP agreed within 0.05 eV on a centre and 1 point on a share nine times in ten, but another choice of orbitals often changes a share by 10 to 60% of itself, and typically moves a centre by 0.1 eV, or by 0.3 for an early metal's d and 0.7 for a metal's p."}, "notes": ["Our DFT code projects the states on free atoms' orbitals, made orthogonal by Löwdin's method, and our own script averages over energy, so counts and shares are approximate.", "A shell's centre is the mean energy of the middle 80% of its filled states, over all its element's atoms, and its marks are the means around their 10% and 90% points. Its count includes its share of the bonds, so a formally empty shell has one too.", "Energies are from the Fermi level, and states are counted down to −17 eV. A shell may have gaps between its marks, so its centre is a mean and needn't be a level. Weight in a distant band can pull a mark far out, and the centre too.", "Densities of states are of both spins, and are converged to about 5%, except beside narrow peaks and in dips. Those at the Fermi level are averaged over about 0.1 eV, so beside a steep edge they take in its tail.", "The rest of the states lies in shells that aren't named, such as most elements' outer s, or in no orbital, as between the atoms. Most metals' empty p shells aren't projected on, so their neighbours' counts and shares take in part of that weight.", "These states are calculated without spin–orbit coupling, which would split W 5d."], "structure": {"cell": {"a": 5.411, "b": 5.527, "c": 7.735}, "sites": [["Zr", "4e", 0, 0.25, 0.6236], ["Nb", "4a", 0, 0, 0], ["W", "4c", 0.25, 0.25, 0.25]], "relaxed_in": "r²SCAN", "starting_structure": "a calculated one from the Alexandria database"}, "values": {"filled_shells": {"Zr 4d": {"electrons_per_atom": 2.9, "centre_eV": -1.21, "lower_mark_eV": -3.2, "upper_mark_eV": -0.2}, "Nb 4d": {"electrons_per_atom": 4.3, "centre_eV": -1.67, "lower_mark_eV": -3.5, "upper_mark_eV": -0.3}, "W 5d": {"electrons_per_atom": 5.0, "centre_eV": -1.76, "lower_mark_eV": -3.4, "upper_mark_eV": -0.5}}, "states_at_the_fermi_level_per_eV_per_atom": 1.01, "mean_states_per_eV_per_atom_in_ranges_from_the_fermi_level": {"−1.5 to 0 eV": 1.56, "−0.3 to 0 eV": 1.55, "0 to 0.3 eV": 0.59, "0 to 1.5 eV": 0.52}, "shares_at_the_fermi_level_percent": {"Zr 4d": 33, "Nb 4d": 31, "W 5d": 18, "the rest": 17}, "states_at_the_fermi_level_per_eV_per_atom_of_its_element": {"Zr 4d": 1.01, "Nb 4d": 0.93, "W 5d": 0.55}}, "ground_state": {"method": "r²SCAN", "program": "our DFT code", "energy_above_hull_meV_per_atom": 37, "magnetic_order": "none"}, "notes_on_the_results": {"notes": ["Within 1.5 eV of the Fermi level the density of states, per eV and atom and averaged over about 0.1 eV, is highest (1.90) at −0.45 eV. It stays above half of that from −1.88 to +0.03 eV, which reaches beyond those 1.5 eV. Within 1.5 eV of the Fermi level it is lowest (0.41) at +0.65 eV."]}, "run_times": {"this_property": ["Our DFT code, r²SCAN single point with density of states (6 atoms, 8×8×8 k-mesh, 15×15×15 k-mesh for the density of states): 17 s on 16 vCPUs (AMD EPYC)."]}}